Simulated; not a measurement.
{"formula": "K2CrF5", "space_group": "Pnma", "property": "Bader charges", "method": {"name": "r²SCAN+U (U = 1 eV on Cr), with Bader's analysis of the density", "program": "our DFT code", "known_error": "In our tests on over 100 crystals, our DFT code's and VASP's mean charges of an element differed by 0.01 e in the median, and by about 0.3 e at most, in perchlorates, where our DFT code's match a calculation with all the electrons."}, "notes": ["A Bader charge is not an oxidation state: in a salt it's usually smaller, and in an alloy it also counts how the atoms share the space.", "Our own script averages the atoms' charges, and gives any maximum of the density on a bond between two like atoms of a non-metal or metalloid to those atoms.", "The remaining notes are on the crystal's structure and ground state.", "In our tests on five chlorides and bromides, the gap in r²SCAN with a U was up to 1.5 eV too narrow. We have tested no fluoride, whose gap may be several eV too narrow.", "r²SCAN+U can choose the wrong magnetic order, or give one to a crystal that really has none."], "structure": {"cell": {"a": 7.3, "b": 5.599, "c": 11.509}, "sites": [["K", "4c", 0.0128, 0.25, 0.2241], ["K", "4c", 0.3499, 0.25, 0.9167], ["Cr", "4c", 0.3339, 0.25, 0.5615], ["F", "4a", 0, 0, 0], ["F", "4c", 0.2132, 0.25, 0.4132], ["F", "4c", 0.4743, 0.25, 0.6983], ["F", "8d", 0.1808, 0.0065, 0.6159]], "relaxed_in": "r²SCAN+U (U = 1 eV on Cr)", "starting_structure": "a guess, made by putting other elements into another crystal's structure, and relaxing or resizing it with learned potentials"}, "values": {"mean_charges_e": {"K": 0.9, "Cr": 2.04, "F": -0.77}, "mean_basin_volumes_Å3": {"K": 18.7, "Cr": 7.4, "F": 14.6}}, "ground_state": {"method": "r²SCAN+U", "program": "our DFT code", "energy_above_hull_meV_per_atom": 0, "magnetic_order": "antiferromagnetic"}, "run_times": {"this_property": ["Our DFT code, r²SCAN+U single point with Bader charges (32 atoms, 80 k-points, spin-polarised): 1.9 min on 16 vCPUs (Intel Xeon)."]}}